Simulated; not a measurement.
{"formula": "SmOs2Si2", "space_group": "I4/mmm", "property": "relaxed structure and formation energy", "method": {"name": "r²SCAN", "program": "our DFT code", "known_error": "On compounds of trivalent lanthanides with 4f in the core in our tests, it missed measured volumes by 1.5% and five formation enthalpies by 0.1 eV per atom on average. Its competing phases and elements may have used one too. Put on one zero, their energies agreed within 0.13 meV per atom in nine of ten, but about one magnetic run in fifty ended in another state."}, "notes": ["A learned potential took the relaxation's first steps, and DFT finished it. No distortion of lower symmetry was looked for, except any that an order of spins or orbitals brings, so the crystal may be unstable against one.", "The values with spin–orbit coupling rest on a further run, with no atom moved. All the others leave it out. The coupling's change in the states at the Fermi level is from a coarse mesh of k-points, which in our tests left it up to 0.06 per eV per atom off.", "The hull is built from a list of measured and predicted phases of these elements, in the same method. Most of those were relaxed by a learned potential and then loosely by DFT, which in a few left the potential's cell as it was.", "The states at the Fermi level are averaged over about 0.1 eV.", "The formation energy is relative to rhombohedral Sm, hcp Os and diamond Si.", "Our list of phases has no other structure of this formula, so none was compared.", "Sm is calculated as trivalent, with its 4f electrons held in the core, so their moment and levels are left out. Its PAW file is pslibrary's, regenerated with an added f projector that was set by agreement with VASP.", "Holding 4f in the core leaves false steps in formation energy from one lanthanide to the next. The energy above the hull mostly cancels these steps. A frozen 4f shell overstates the lanthanides' contraction. In our r²SCAN tests against measured cells, insulators' volumes were typically 2% too large with Pr or Nd and 1 to 2% too small with Dy to Tm, against 0.5% too large with Y, La or Lu.", "Its values with spin–orbit coupling are our DFT code's without it, plus the changes that VASP finds in r²SCAN, since our DFT code can't add it with our PAW files that hold 4f electrons in the core."], "structure": {"cell": {"a": 4.184, "c": 9.742}, "sites": [["Sm", "2a", 0, 0, 0], ["Os", "4d", 0, 0.5, 0.25], ["Si", "4e", 0, 0, 0.3681]], "relaxed_in": "r²SCAN", "before_relaxation": {"source": "a calculated one from the Materials Project", "space_group": "I4/mmm", "cell": {"a": 4.191, "c": 9.74}, "sites": [["Sm", "2a", 0, 0, 0], ["Os", "4d", 0, 0.5, 0.25], ["Si", "4e", 0, 0, 0.3677]]}}, "values": {"formation_energy_eV_per_atom": -0.783, "energy_above_hull_meV_per_atom": 0, "band_gap_eV": 0.0, "states_at_fermi_level_per_eV_per_atom": 0.49, "unenhanced_sommerfeld_coefficient_mJ_per_K2_per_mol_of_atoms": 1.16, "density_g_per_cm3": 11.43, "volume_Å3_per_atom": 17.06, "magnetic_order_without_4f_moments": "none", "formation_energy_with_spin_orbit_eV_per_atom": -0.782, "band_gap_with_spin_orbit_eV": 0.0, "states_at_fermi_level_with_spin_orbit_per_eV_per_atom": 0.5, "dimensions_of_bonding": 3, "is_polar": false, "nearest_neighbours_Å": {"Os–Si": 2.39, "Sm–Os": 3.21}, "neighbours": {"Sm": "8 Os at 3.21 Å and 8 Si at 3.23 Å [2 more Si at 3.59 Å]", "Os": "4 Si at 2.39 Å, 4 Os at 2.96 Å and 4 Sm at 3.21 Å", "Si": "4 Os at 2.39 Å, 1 Si at 2.57 Å and 4 Sm at 3.23 Å [1 more Sm at 3.59 Å]"}, "lowest_mixture_of_other_formulas": [{"formula": "Sm2Os3Si5", "space_group": "P4/mnc", "share_of_atoms": 0.5, "formation_energy_eV_per_atom": -0.78, "structure_is_by_analogy": true}, {"formula": "SmOs4Si2", "space_group": "P4_2/mnm", "share_of_atoms": 0.35, "formation_energy_eV_per_atom": -0.501, "structure_is_by_analogy": true}, {"formula": "SmOsSi", "space_group": "P4/nmm", "share_of_atoms": 0.15, "formation_energy_eV_per_atom": -0.714, "structure_is_by_analogy": true}], "energy_above_that_mixture_meV_per_atom": -111}, "notes_on_the_results": {"notes": ["The relaxed crystal is itself among the listed phases, one from the Materials Project, and the Materials Project or the COD lists a sample in its space group.", "No lower state came from starting with parallel or opposed spins."]}, "run_times": {"relaxation_and_ground_state": ["The learned potential PET-OMat, first guess at the structure, which DFT may not use (5 atoms): 7 s on 4 vCPUs (Intel Xeon).", "Our DFT code, r²SCAN single point, 13 runs: from 6 s (5 atoms, 400 k-points, light settings) to 20 s (10 atoms, 216 k-points, spin-polarised, light settings) on 4 vCPUs (AMD EPYC), summing to 2.3 min.", "Our DFT code, r²SCAN relaxation, 2 runs (5 atoms): 11 s (1,125 k-points, 4 steps) and 12 s (512 k-points, 5 steps) on 4 vCPUs (AMD EPYC).", "Our DFT code, r²SCAN single point with band energies (5 atoms, 512 k-points, bands at 284 k-points): 15 s on 4 vCPUs (AMD EPYC)."]}}